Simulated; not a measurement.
{"formula": "CsK2Sb", "space_group": "Fm-3m", "property": "point defect", "of": {"defect": "Sb vacancy"}, "method": {"name": "r²SCAN+rVV10 supercell at one k-point, searched from several starting structures in PBEsol, corrected for its size, and set against HSE06's band edges", "program": "VASP 6.6.1, with our DFT code for the band edges and the permittivity, and pydefect 0.10.1 for the correction", "known_error": "Seven anion vacancies' levels were 0.6 eV from measured ones on average; formation energies were 0.5 eV off for Schottky and Frenkel pairs, nearly all in halides, and a like calculation of neutral oxygen vacancies was 0.8 eV off."}, "notes": ["Charges from +3 to −1 were calculated, in a supercell of 48 atoms whose images lie 12.1 Å apart. There, at one mean-value k-point, away from Γ, VASP relaxed ten defect structures with PBEsol, and then, with r²SCAN+rVV10, the best at each charge that the defect held. A relaxation stops, often at its first step in the second functional, once it is predicted to gain under 4 meV more in the first or 8 meV in the second, and that gain is counted. One that runs out of steps may have up to 50 meV left. The size correction (after Kumagai and Oba) uses a static permittivity of 13.3.", "The remaining notes are on the crystal's structure and ground state.", "The gap in r²SCAN+rVV10 is typically 20 to 30% too narrow, by our tests.", "With spin–orbit coupling a gap in r²SCAN+rVV10 is usually too narrow, so it needn't be nearer the real one than the gap without."], "values": {"host_band_gap_eV": 1.77, "stable_charges": [2, 1, 0], "transition_levels": [{"charges": "+2/+1", "above_valence_band_eV": 0.55, "below_conduction_band_eV": 1.22}, {"charges": "+1/0", "above_valence_band_eV": 1.76, "below_conduction_band_eV": 0.01, "kind": "shallow donor"}], "formation_energy_with_fermi_level_at_valence_band_top_eV": {"+3": -0.13, "+2": -0.5, "+1": 0.05, "0": 1.81}, "formation_energy_with_fermi_level_in_mid_gap_eV": 0.94, "growth_for_these_energies": {"favours_the_defect": "most", "chemical_potentials_from_elements_at_0_K_eV": {"Sb": -2.38}, "in_equilibrium_with": ["elemental Cs", "elemental K"]}, "opposite_growth": {"chemical_potentials_from_elements_at_0_K_eV": {"Sb": -0.57}, "in_equilibrium_with": ["solid CsSb from the Materials Project", "solid K₅Sb₄ from the Materials Project"], "adds_to_formation_energy_eV": 1.81}, "unpaired_electrons": {"+2": 1, "+1": 0}, "capture_of_a_carrier": {"charge_before": 2, "captures": "electron", "zero_phonon_line_eV": 1.22, "relaxation_energy_eV": 0.32, "mean_phonon_energy_meV": 11, "huang_rhys_factor": 28.5, "classical_barrier_to_nonradiative_capture_eV": 0.62, "emission_peak_if_radiative_eV": 0.9, "emission_width_at_300_K_eV": 0.31}}, "structure": {"cell": {"a": 8.547}, "sites": [["Cs", "4a", 0, 0, 0], ["K", "8c", 0.25, 0.25, 0.25], ["Sb", "4b", 0.5, 0.5, 0.5]], "relaxed_in": "r²SCAN+rVV10", "starting_structure": "a calculated one from the Materials Project"}, "ground_state": {"method": "r²SCAN+rVV10", "program": "our DFT code", "energy_above_hull_meV_per_atom": 0, "magnetic_order": "none"}, "notes_on_the_results": {"notes": ["Aligned by the mean electrostatic potential, HSE06's valence-band top lies 0.20 eV below r²SCAN+rVV10's, and its conduction-band bottom 0.12 eV below r²SCAN+rVV10's, whose gap is 1.69 eV with the supercell's settings. These values leave out spin–orbit coupling, which narrows the ground state's gap by 0.15 eV. Unless it is said below, a deep level stays put while those edges move, so its depth changes by that edge's shift.", "The level (+1/0) is shallow: no deeper state of its electron was found by a search that began in PBEsol, and a hydrogen-like model with a calculated band mass of 0.19 free-electron masses binds it by roughly 0.015 eV.", "At a charge of +2, with one unpaired electron and 58% of the atoms' spin on eight K, its 8 nearest K (at first 3.70 Å away) move about 0.2 Å outwards, and its 6 nearest Cs (at first 4.27 Å away) move about 0.2 Å outwards. At a charge of +1, its 8 nearest K (at first 3.70 Å away) move about 0.05 Å outwards, and its 6 nearest Cs (at first 4.27 Å away) move about 0.2 Å outwards.", "At a charge of +2 the defect can capture an electron from the conduction-band bottom, which frees 1.22 eV. The atoms then move, by 5.2 amu^½ Å in mass-weighted distance, and give 0.32 eV to phonons, so the emission peaks at 0.90 eV. Of that relaxation, 0.17 eV is the correction for the cell's size, mostly for the ions' polarisation beyond it. The motion and its forces are only those within the cell. By the forces that set off that motion, the phonons' mean energy is 11 meV, and so the Huang–Rhys factor is 28. That makes the band 0.14 eV wide at half its height in the cold, and 0.31 eV at 300 K. The two states' parabolas cross 0.62 eV up, which is the classical barrier to capture without light. Any error in HSE06's gap passes into these energies. Stiff modes rule the phonons' mean energy, so the Huang–Rhys factor is a lower bound. In our tests in GaN, this method's emission peaks were 0.15 to 0.9 eV too low.", "With the Fermi level less than 0.25 eV above the valence-band top its energy is below zero, so it would form until it had pushed the Fermi level back."]}, "run_times": {"this_property": ["Our DFT code, r²SCAN single point, 2 runs (4 atoms): 3 s (4×4×4 k-mesh) and 3 s (6×6×6 k-mesh) on 4 vCPUs (AMD EPYC).", "Our DFT code, r²SCAN single point with band energies, 2 runs (4 atoms, 4×4×4 k-mesh): 3 s (bands at 11 k-points) and 4 s (bands at 32 k-points) on 4 vCPUs (AMD EPYC).", "Our DFT code, HSE06 single point with band energies (4 atoms, 4×4×4 k-mesh, bands at 1 k-point): 14 s on 16 vCPUs (AMD EPYC).", "Our DFT code, r²SCAN single point with band energies (4 atoms, 5×5×5 k-mesh, bands at 4 k-points): 5 s on 4 vCPUs (AMD EPYC).", "Our DFT code, r²SCAN DFPT Γ-point phonons, permittivity and Born charges with their ground state (4 atoms, 5×5×5 k-mesh, further k-points of its own for the field's response): 35 s on 4 vCPUs (AMD EPYC).", "pydefect, finite-size charge corrections, 13 runs: 2 to 4 s each on 4 vCPUs, summing to 33 s.", "Its runs, timed or not, include those on the perfect crystal, and any on an element, but not those behind its hull of competing phases."]}}